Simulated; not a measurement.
{"property": "core-level binding energies and their shifts (XPS)", "surface": "bare monoclinic ZrO₂(-111)", "species": "SiH3(NiPr2) ((diisopropylamino)silane), adsorbed whole. Its Si is bonded to 1 O of the surface; 2 of its H are each bonded to 1 Zr of the surface.", "structure_from": "r²SCAN+rVV10 in our DFT code relaxed it, after a search with a learned potential. It's the lowest structure found in which the adsorbate stays whole, and its reactions, which may lead lower, weren't searched for. In that functional it lies at -1.26 eV from the clean slab and the free adsorbate.", "series": ["Core levels after adsorption of the monoaminosilanes on bare monoclinic ZrO₂(-111), changing the amino group", "Core levels after adsorption of SiH3(NiPr2) on bare oxides, changing the oxide", "Core levels after adsorption of SiH3(NiPr2) on monoclinic ZrO₂(-111), changing how the surface is ended"], "slab": "The slab was cut from the bulk crystal, with 3 trilayers, of which the lowest is held. Its back is bare and relaxed. Here its cell has 72 O, 36 Zr, Si, 17 H, 6 C and N in all, on 1.33 nm², which makes 0.75 of the added species per nm².", "definition": "A binding energy is the energy that takes one electron out of that atom's core shell, with the other electrons relaxed and the nuclei held, as in the main line of an X-ray photoelectron spectrum (XPS). It counts from the clean face's vacuum level, with the substrate's own lines held where they are on the clean face, as spectra are aligned in practice. A measured spectrum counts from the sample's Fermi level, and so lies several eV lower, so it's the distances between the lines here, the substrate's included, that compare with one. A shift is this line less the other, so that a positive one is a higher binding energy. Its initial-state part is the change in the depth of the shell's Kohn–Sham level without a hole, and its final-state part is the rest, which is negative where the hole is better screened. Satellites, multiplets and vibrations are left out.", "method": "Plane-wave PAW DFT in VASP 6.6.1, in r²SCAN, HSE06 and PBEsol, all on that one structure, with a cutoff of 450 eV, real-space projectors, Gaussian smearing of 0.05 eV, the Γ point, and the Coulomb kernel cut off across the vacuum. The PAW files are O, Zr_sv, Si_GW, H, C and N_GW. Each energy is the difference of two self-consistent total energies, with and without the hole (ΔSCF). The hole is spherical and has no spin, and the rest of the core is frozen. The runs have no spin. The electron leaves the slab. Our own classical correction turns the thin slab, with a hole in every cell, into a thick solid with one hole. It treats the hole as a charge in a layered dielectric (after Komsa and Pasquarello, Phys. Rev. Lett. 110, 095505, 2013), whose permittivity is the slab's own answer to a field in r²SCAN. With a hole the bands' fillings are held, with few or no empty bands, so VASP's warnings of too few bands and of their order are expected. The energy is minimised until a step gains under 3 meV, or for at most 16 steps (twice, if those still gain over 30), in PBEsol from the ground state's orbitals, and then in each other functional from the last one's. That aims at the state which grows out of the ground state, though where the hole pulls an empty level down, electrons can drift into it. Charges are Bader's, from critic2, and count the hole's own. They're only a rough guide to a shift, since a hole makes its atom's basin swell, and the border between two atoms of one element moves easily. So a species' gain of Bader electrons overstates what the hole draws from the slab, most of all where its atom is bonded to the surface. A bond here is a distance within about 0.4 Å of the sum of two covalent radii.", "scale": "The calculation gives only differences, so each functional is made to match one measured line of each element, which no shift depends on: Si 2p3/2 at 107.1 eV in SiH4 gas (our estimate from the 107.3 eV that Ozaki et al., 2016 give for Si 2p, which we take for the doublet's centre); N 1s at 405.52 eV in NH3 gas (as given by Jana and Herbert, 2023); C 1s at 290.84 eV in CH4 gas (as given by Wang and Chong, 2025); O 1s at 539.9 eV in H2O gas (as given by Ozaki et al., 2016); Zr 3d5/2 at 178.8 eV from the Fermi level in zirconium (as given by the X-Ray Data Booklet), with HSE06 made to match r²SCAN on ZrCl4 gas instead. ", "known_errors": "Our lab check was on OH, water and small molecules on oxides, half of them on TiO₂. r²SCAN missed 14 measured shifts between two lines of one element in one sample by 0.30 eV on average, or 11% of their mean size (HSE06 by 0.31 eV and PBEsol by 0.29 eV), and by 1.1 at most, and had the right sign in 14 of the 14 of 0.2 eV or more. It missed 4 distances between lines of unlike elements by 0.34 eV on average, or 0.16% (HSE06 by 0.26 eV and PBEsol by 0.53 eV), and by 0.5 at most. That met our own marks. It had no case like this one, with such a species on this sort of substrate, so these values' errors may be larger. A transition metal's own line in a compound is less sure: r²SCAN missed 6 measured shifts of Ti, Cr, Fe and Co between gases by 0.45 eV on average, or 18% (HSE06 by 0.30 eV). The scale of Zr is set in a metallic crystal, and carries over to other materials less well. On such scales r²SCAN's binding energies of gases were off from measurements by -0.1 to +0.1 eV for Sn, -1.2 to -0.3 eV for Ti, -1.1 to -0.3 eV for Cr, +0.3 to +0.4 eV for Fe and +0.2 to +0.9 eV for Co (at most 0.3%), and no other element was tested. A distance between such a line and another element's has that error too, and shifts between like compounds should be surer. On the molecules by which we chose the PAW files, r²SCAN's shifts differed on average from those of all-electron PySCF, whose whole core relaxes, by 0.18 eV for Si (7%; 6 molecules; 0.11 eV in the final-state part alone), 0.04 eV for N (1%; 8 molecules; 0.02 eV in the final-state part alone), 0.05 eV for C (1%; 10 molecules; 0.03 eV in the final-state part alone), 0.03 eV for O (2%; 8 molecules; 0.05 eV in the final-state part alone) and 0.05 eV for Zr (2%; 4 molecules; 0.05 eV in the final-state part alone). In tests on a few insulators and semiconductors, a line moved by 0.03 eV on average and 0.16 at most with the holes twice as far apart, at the same coverage (21 holes, in PBEsol); by 0.03 eV on average and 0.10 at most with a thicker slab (9 holes, in PBEsol); by 0.01 eV on average and 0.08 at most with a finer k-mesh (15 holes, in PBEsol); by 0.03 eV on average and 0.13 at most with a cutoff of 600 eV and exact projectors (9 holes, in r²SCAN). Between our thin slabs of one compound, the distance of the substrate's own lines from each other varies by up to about 0.4 eV (0.7 in SrTiO₃). No shift of a surface species from a free molecule was checked against measurements, and such a one also has the error of the face's vacuum level. The lines are for this coverage, and include the field of the species in the other cells. In three PBEsol tests outside metals, a quarter of the coverage moved a line by 0.14 to 0.37 eV, or 14 to 27% of the species' change to the vacuum level. A line also depends on its structure: bonds 0.02 Å shorter moved one molecule's Hf 4f by 0.22 eV.", "substrate": {"about": "Its own lines are of a hole on one atom near the clean slab's middle, which is only 4 Å under its outermost atoms, moved by their initial-state shifts to the mean of that element's atoms there.", "binding_energy_eV": {"Zr 3d5/2": {"r²SCAN": 186.73, "HSE06": 186.76, "PBEsol": 186.43}, "O 1s": {"r²SCAN": 535.15, "HSE06": 535.18, "PBEsol": 535.34}}, "standard_deviation_of_those_atoms'_levels_in_r²SCAN_eV": {"Zr": 0.09, "O": 0.29}, "electronic_permittivity_in_the_slab's_middle_in_r²SCAN": 4.9, "change_of_the_vacuum_level_from_the_clean_face's_in_r²SCAN_eV": -0.22}, "lines": [{"line": "Si 2p3/2", "atom": "Si1", "which_is": "Si in SiH3(NiPr2), bonded to 3 H and N, and to O of the surface", "atoms_like_it_with_itself": 1, "bond_lengths_ang": {"H": [1.48, 1.63, 1.64], "N": [1.76], "surface O": [1.71]}, "height_over_the_clean_face's_outermost_heavy_atom_ang": 1.1, "binding_energy_eV": {"r²SCAN": 105.87, "HSE06": 105.97, "PBEsol": 105.79}, "shifts": [{"from": "free SiH3(NiPr2)'s Si bonded to 3 H and N", "eV": {"r²SCAN": -0.54, "HSE06": -0.47, "PBEsol": -0.59}, "initial-state_part_in_r²SCAN_eV": 1.01, "final-state_part_in_r²SCAN_eV": -1.55}], "in_r²SCAN": {"bader_charge_without_and_with_the_hole_e": [2.87, 2.34], "species'_gain_of_bader_electrons_with_the_hole": 0.33, "correction_for_the_hole's_images_already_included_eV": 2.54}}, {"line": "N 1s", "atom": "N2", "which_is": "N in SiH3(NiPr2), bonded to 2 C and Si", "atoms_like_it_with_itself": 1, "bond_lengths_ang": {"C": [1.49, 1.5], "Si": [1.76]}, "height_over_the_clean_face's_outermost_heavy_atom_ang": 1.8, "binding_energy_eV": {"r²SCAN": 402.91, "HSE06": 402.99, "PBEsol": 403.09}, "shifts": [{"from": "free SiH3(NiPr2)'s N bonded to 2 C and Si", "eV": {"r²SCAN": -0.72, "HSE06": -0.68, "PBEsol": -0.72}, "initial-state_part_in_r²SCAN_eV": 0.73, "final-state_part_in_r²SCAN_eV": -1.45}], "in_r²SCAN": {"bader_charge_without_and_with_the_hole_e": [-1.5, -1.31], "species'_gain_of_bader_electrons_with_the_hole": 0.19, "correction_for_the_hole's_images_already_included_eV": 2.67}}, {"line": "C 1s", "atom": "C3", "which_is": "C in SiH3(NiPr2), bonded to H, N and 2 C", "atoms_like_it_with_itself": 2, "bond_lengths_ang": {"H": [1.09], "N": [1.49], "C": [1.53, 1.53]}, "height_over_the_clean_face's_outermost_heavy_atom_ang": 2.2, "binding_energy_eV": {"r²SCAN": 290.25, "HSE06": 290.31, "PBEsol": 290.32}, "shifts": [{"from": "free SiH3(NiPr2)'s C bonded to H, N and 2 C", "eV": {"r²SCAN": -1.11, "HSE06": -1.09, "PBEsol": -1.11}, "initial-state_part_in_r²SCAN_eV": 0.07, "final-state_part_in_r²SCAN_eV": -1.18}], "in_r²SCAN": {"bader_charge_without_and_with_the_hole_e": [0.4, -0.75], "species'_gain_of_bader_electrons_with_the_hole": 0.15, "correction_for_the_hole's_images_already_included_eV": 2.72}}, {"line": "C 1s", "atom": "C4", "which_is": "C in SiH3(NiPr2), bonded to 3 H and C", "atoms_like_it_with_itself": 4, "bond_lengths_ang": {"H": [1.09, 1.09, 1.09], "C": [1.53]}, "height_over_the_clean_face's_outermost_heavy_atom_ang": 3.7, "binding_energy_eV": {"r²SCAN": 289.49, "HSE06": 289.52, "PBEsol": 289.53}, "shifts": [{"from": "free SiH3(NiPr2)'s C bonded to 3 H and C", "eV": {"r²SCAN": -0.81, "HSE06": -0.79, "PBEsol": -0.81}, "initial-state_part_in_r²SCAN_eV": 0.15, "final-state_part_in_r²SCAN_eV": -0.96}], "in_r²SCAN": {"bader_charge_without_and_with_the_hole_e": [-0.01, -1.1], "species'_gain_of_bader_electrons_with_the_hole": 0.15, "range_of_the_like_atoms'_initial-state_shifts_from_this_one_eV": [-0.13, 0.03], "correction_for_the_hole's_images_already_included_eV": 2.91}}, {"line": "O 1s", "atom": "O5", "which_is": "surface O bonded to 3 Zr, and to Si of the species", "atoms_like_it_with_itself": 1, "bond_lengths_ang": {"Zr": [2.26, 2.27, 2.36], "species Si": [1.71]}, "height_over_the_clean_face's_outermost_heavy_atom_ang": -0.6, "binding_energy_eV": {"r²SCAN": 535.93, "HSE06": 535.96, "PBEsol": 536.05}, "shifts": [{"from": "the substrate's own line", "eV": {"r²SCAN": 0.78, "HSE06": 0.78, "PBEsol": 0.71}, "initial-state_part_in_r²SCAN_eV": 0.34, "final-state_part_in_r²SCAN_eV": 0.44}], "in_r²SCAN": {"bader_charge_without_and_with_the_hole_e": [-1.52, -0.93], "correction_for_the_hole's_images_already_included_eV": 2.38}}, {"line": "Zr 3d5/2", "atom": "Zr6", "which_is": "surface Zr bonded to 6 O and H", "atoms_like_it_with_itself": 1, "bond_lengths_ang": {"O": [2.01, 2.06, 2.06, 2.23, 2.27, 2.36], "H": [2.07]}, "height_over_the_clean_face's_outermost_heavy_atom_ang": -0.9, "binding_energy_eV": {"r²SCAN": 186.33, "HSE06": 186.34, "PBEsol": 186.02}, "shifts": [{"from": "the substrate's own line", "eV": {"r²SCAN": -0.4, "HSE06": -0.42, "PBEsol": -0.4}, "initial-state_part_in_r²SCAN_eV": -0.43, "final-state_part_in_r²SCAN_eV": 0.03}], "in_r²SCAN": {"bader_charge_without_and_with_the_hole_e": [2.59, 2.61], "correction_for_the_hole's_images_already_included_eV": 2.32}}, {"line": "Zr 3d5/2", "atom": "Zr7", "which_is": "surface Zr bonded to 6 O and H", "atoms_like_it_with_itself": 1, "bond_lengths_ang": {"O": [2.06, 2.08, 2.1, 2.13, 2.26, 2.26], "H": [2.18]}, "height_over_the_clean_face's_outermost_heavy_atom_ang": -1.1, "binding_energy_eV": {"r²SCAN": 186.75, "HSE06": 186.79, "PBEsol": 186.41}, "shifts": [{"from": "the substrate's own line", "eV": {"r²SCAN": 0.02, "HSE06": 0.03, "PBEsol": -0.01}, "initial-state_part_in_r²SCAN_eV": 0.0, "final-state_part_in_r²SCAN_eV": 0.02}], "in_r²SCAN": {"bader_charge_without_and_with_the_hole_e": [2.62, 2.64], "correction_for_the_hole's_images_already_included_eV": 2.29}}], "agreement_of_the_functionals": {"shifts_whose_sign_they_agree_on": 6, "shifts_whose_sign_they_disagree_on": 0, "other_shifts_within_0.1_eV_of_zero_in_one_or_more": 1, "their_mean_span": "0.05 eV, or 7% of the shifts' mean size"}, "clean_face's_top_atoms'_binding_energies_in_r²SCAN_eV": ["O bonded to 2 Zr, 0.0 Å deep: 534.21", "Zr bonded to 6 O, 1.4 Å deep: 186.75", "O bonded to 3 Zr, 0.4 Å deep: 534.88", "Zr bonded to 7 O, 1.4 Å deep: 186.50", "O bonded to 4 Zr, 2.1 Å deep: 535.05", "O bonded to 3 Zr, 0.9 Å deep: 534.73", "O bonded to 3 Zr, 2.5 Å deep: 534.99"], "structure": {"about": "In Å, with z along the outward normal. The atoms with lines are numbered, and the rest of the species and the slab's nearest atoms follow.", "cell_ang": [[11.97, 0.0, 0.0], [-4.981, 11.115, 0.0], [0.0, 0.0, 24.0]], "atoms": ["Si1 0.00 0.00 0.00", "N2 -1.63 0.16 0.64", "C3 -2.33 -1.09 1.05", "C4 -0.68 1.61 2.53", "O5 -0.10 0.00 -1.70", "Zr6 1.00 2.07 -2.00", "Zr7 0.35 -2.16 -2.21", "H 1.17 -0.03 0.91", "H 0.17 1.63 -0.15", "H 0.05 -1.62 -0.13", "C -3.83 -0.90 1.24", "C -1.72 -1.74 2.29", "C -1.87 1.28 1.63", "C -2.38 2.53 0.93", "H -4.07 -0.42 2.19", "H -4.25 -0.30 0.43", "H -4.31 -1.87 1.24", "H -2.21 -1.79 0.21", "H -1.85 -1.11 3.17", "H -0.65 -1.93 2.15", "H -2.21 -2.70 2.49", "H -2.66 0.92 2.28", "H 0.14 2.08 1.98", "H -0.29 0.72 3.02", "H -1.00 2.31 3.30", "H -3.27 2.32 0.33", "H -2.65 3.30 1.66", "H -1.62 2.96 0.28", "O 2.53 1.10 -1.14", "O 0.37 -2.41 -4.26", "O 1.88 1.16 -3.62", "O 2.27 3.68 -2.02", "O -0.89 -3.70 -1.59", "O 1.59 -3.85 -2.07", "O 2.37 -1.49 -2.21", "O -0.18 3.93 -1.60", "O -1.69 -1.56 -2.99", "O -0.92 2.01 -3.20", "Zr -2.19 0.46 -2.49", "O -3.87 -2.69 -1.16", "O -4.09 -0.09 -2.08", "O -3.32 2.25 -2.34", "O -3.16 4.72 -1.14", "Zr -2.07 3.92 -2.58", "O -6.53 0.12 -1.59", "Zr -5.38 -1.78 -2.05", "Zr 3.54 0.21 -2.56", "Zr -2.75 -3.49 -2.58", "Zr 3.50 -3.26 -2.57", "Zr 1.00 5.45 -2.31", "Zr 0.27 -5.54 -2.03", "Zr -5.35 1.67 -2.30"]}, "run_times": ["the ground state of a slab in VASP, in PBEsol and then r²SCAN and then HSE06, with its answer to a field (133 atoms): 3,353 s on 16 vCPUs (AMD EPYC).", "a core hole of a slab in VASP, in PBEsol and then r²SCAN and then HSE06, 7 runs (133 atoms): 1,398 to 2,908 s each on 16 vCPUs (AMD EPYC, Intel Xeon)."]}